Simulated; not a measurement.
{"formula": "Ba5IrIn", "space_group": "C2/c", "property": "magnetic ground state among collinear orders", "method": {"name": "r²SCAN", "program": "dft", "known_error": "On metals with no moment on V to Ni or in an f shell in our tests, it told rightly whether a magnet has a net moment or is an antiferromagnet in 4 of 7, gave moments to 7 of 18 that have no magnetic order, and made weak magnets' moments several times too large. Its competing phases and elements may have used any of our builds. Put on one zero, their energies agreed within 0.13 meV per atom in nine of ten, but about one magnetic run in fifty ended in another state."}, "notes": ["The moments are spins alone, and a site's is that within a sphere whose radius is about 0.4 of its atom's shortest bond.", "The values with spin–orbit coupling rest on a further run, with no atom moved and the spins started along c. All the others leave it out.", "r²SCAN can give a metal moments that are too large, or that the real one lacks, and can choose the wrong order."], "caution": "Some of these results are doubtful; see the notes after them.", "structure": {"cell": {"a": 9.634, "b": 13.455, "c": 10.885, "beta": 105.84}, "sites": [["Ba", "4e", 0, 0.0999, 0.25], ["Ba", "8f", 0.1261, 0.191, 0.6159], ["Ba", "8f", 0.1866, 0.4307, 0.9698], ["Ir", "4a", 0, 0, 0], ["In", "4e", 0, 0.3727, 0.25]], "relaxed_in": "r²SCAN", "starting_structure": "a calculated one from the Alexandria database"}, "values": {"magnetic_order": "antiferromagnetic", "kind_of_order_is_decided_in_this_method": true, "net_moment_μB_per_formula_unit": 0.0, "site_moments_μB": {"In": [0.24, -0.24]}, "with_spin_orbit": {"sizes_of_spin_moments_μB": {"In": 0.24}}, "without_it_on_the_same_k_points": {"sizes_of_spin_moments_μB": {"In": 0.24}}, "list_of_orders": [{"order": "the ground state's order (spins opposed in none of the In–In pairs at 6.45 Å and all at 7.02 Å)", "energy_meV_per_magnetic_atom": -22}, {"order": "spins opposed in none of the In–In pairs at 6.45 Å and half at 7.02 Å", "energy_meV_per_magnetic_atom": -19.7}, {"order": "spins opposed in half of the In–In pairs at 6.45 Å and none at 7.02 Å", "energy_meV_per_magnetic_atom": -15.6}, {"order": "spins opposed in half of the In–In pairs at 6.45 Å and half at 7.02 Å", "energy_meV_per_magnetic_atom": -13.1}, {"order": "parallel spins (0.1 μB on In)", "energy_meV_per_magnetic_atom": 0}]}, "ground_state": {"method": "r²SCAN", "program": "dft", "energy_above_hull_meV_per_atom": 51}, "notes_on_the_results": {"notes": ["By their coarse meshes of k-points, the list's energies can be several meV off.", "Spins are parallel out to 6.43 Å, and opposed in all of the In–In pairs at 7.03 Å and in all at 8.27 Å. The spins form alternating (100) layers, 4.6 Å apart.", "This is the lowest state found from ten collinear starts. The list's distances and energies, per In, are from rougher runs with fewer k-points, on the structure relaxed from parallel spins. With the two compared states relaxed and with the full k-points, this state lies 25 meV per In below parallel spins. The list leaves out the state without moments, which lies at +51."]}}